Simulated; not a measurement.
{"formula": "In3GaO6", "space_group": "R-3", "property": "vacancy", "of": {"defect": "In vacancy", "charge": 0}, "method": {"name": "r²SCAN supercell, relaxed in a fixed cell", "program": "dft", "known_error": "In 25 pure metals the vacancy's energy was 0.3 eV from the measured one on average and up to 1.1 eV off, and five vacancies other than O's in compounds with a gap were 0.2 to 1.1 eV too low; no alloy or metallic compound was checked, and of magnetic compounds only two oxides, whose O vacancies were 0.3 and 0.9 eV too high."}, "notes": ["It is in a supercell of 80 atoms that repeats every 10.6 Å.", "In the compound the chemical potential of In is at most its element's, and wherever it is lower, the vacancy costs less by as much.", "Only the neutral defect was calculated, though in a crystal with a gap a charged one may cost less.", "The remaining notes are on the crystal's structure and ground state.", "The gap of an oxide of Zn, Cd, In or tetravalent Sn in r²SCAN is often half the real one."], "structure": {"cell": {"a": 8.94, "c": 10.578}, "sites": [["In", "18f", 0.0426, 0.2667, 0.2067], ["Ga", "3a", 0, 0, 0], ["Ga", "3b", 0, 0, 0.5], ["O", "18f", 0.0241, 0.2036, 0.4026], ["O", "18f", 0.0268, 0.185, 0.883]], "relaxed_in": "r²SCAN", "starting_structure": "a calculated one from the Alexandria database"}, "values": {"formation_energy_with_its_atom_put_in_its_element_eV": 8.45, "the_same_with_no_atom_moved_eV": 10.17, "element_as": "tetragonal In (space group I4/mmm)", "change_of_net_moment_muB": 1.0}, "ground_state": {"method": "r²SCAN", "program": "dft", "energy_above_hull_meV_per_atom": 20, "magnetic_order": "none"}, "notes_on_the_results": {"notes": ["Relaxing moves the nearest atoms: 6 O by between 0.61 Å inwards and 0.23 Å outwards. That counts only the distance from the site, and the whole move is up to 1.37 Å. The distances that shorten by 0.4 Å or more, to under 3.6 Å, are 1 O–O from 3.09 to 1.32 Å, 1 Ga–O from 3.98 to 2.92 Å, 1 In–O from 4.29 to 3.30 Å, 1 In–O from 4.66 to 3.43 Å, 1 O–O from 3.26 to 2.80 Å, 1 O–O from 3.64 to 2.96 Å and 3 more, which may include new bonds.", "The crystal's gap in r²SCAN is 2.03 eV, and the vacancy leaves 3.0 electrons in it, about 0.4 eV above the valence band, and 1.0 empty states in it, about 1.5 eV above the valence band. Further filled levels lie up to about 0.3 eV above the valence band.", "A learned potential (PET-OMat) gave DFT its first guess. It also pushed the atoms around this vacancy to look for other minima, and the lowest that it reached in that way led DFT to the form that counts. Such a search can miss a still lower one. Four further starting structures for DFT had a new bond between two of the vacancy's anions. Those gave no clearly lower form. Also relaxed: the same site from a starting structure with bonded anions, 0.95 eV higher (its largest move is O's 1.45 Å, its shortest new contact is O–O at 1.37 Å and its highest filled level lies about 0.4 eV above the valence band); the same site from its first guess, 1.07 eV higher (its largest move is O's 0.41 Å); the same site from a starting structure with bonded anions, 1.26 eV higher (its largest move is O's 1.70 Å, its shortest new contact is O–O at 1.37 Å and its highest filled level lies about 0.6 eV above the valence band); the same site from a starting structure with bonded anions, 1.35 eV higher."]}, "run_times": {"this_property": ["The learned potential PET-OMat, relaxations of a supercell with a vacancy (79 atoms, 1 defect position): 61 s on 16 vCPUs (AMD EPYC).", "r²SCAN relaxation in a fixed cell, 15 runs (2×2×2 k-mesh): from 40 s (80 atoms, 5 steps) to 3.8 min (79 atoms, spin-polarised, 13 steps) on 16 vCPUs (AMD EPYC), summing to 26 min.", "r²SCAN single point, 18 runs (79 atoms, spin-polarised): from 44 s (2×2×2 k-mesh) to 3.0 min (3×3×3 k-mesh) on 16 vCPUs (AMD EPYC), summing to 21 min.", "r²SCAN single point, 2 runs (20 atoms): 4 s (32 k-points) and 14 s (108 k-points) on 4 vCPUs (AMD EPYC).", "Together these used 13 vCPU-hours.", "Its runs, timed or not, include those on the perfect crystal, but not any shared ones behind its element's energy."]}}